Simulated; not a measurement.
{"formula": "Mg3HgSe4", "space_group": "P-43m", "property": "point defect", "of": {"defect": "interstitial H"}, "method": {"name": "HSE06 supercell at one k-point, with the atoms held where r²SCAN+rVV10 left them after a search in PBEsol, and corrected for its size", "program": "VASP 6.6.1, with our DFT code for the band gap and the permittivities, and pydefect 0.10.1 for the correction", "known_error": "Hydrogen's levels were 0.09 eV from measured ones on average in eight semiconductors."}, "notes": ["Charges from +1 to −1 were calculated, in a supercell of 48 atoms whose images lie 10.4 Å apart. There, at one mean-value k-point, away from Γ, VASP relaxed ten defect structures with PBEsol, and then, with r²SCAN+rVV10, the best at each charge that the defect held. A relaxation stops, often at its first step in the second functional, once it is predicted to gain under 4 meV more in the first or 8 meV in the second, and that gain is counted. One that runs out of steps may have up to 50 meV left. The size correction (after Kumagai and Oba) uses a static permittivity of 9.2.", "Only its likeliest places were calculated, so a lower one may have been missed. Only the nearest neighbours are listed, so longer bonds may be left out.", "The remaining notes are on the crystal's structure and ground state.", "The gap in r²SCAN+rVV10 is typically 20 to 30% too narrow, by our tests.", "With spin–orbit coupling a gap in r²SCAN+rVV10 is usually too narrow, so it needn't be nearer the real one than the gap without."], "caution": "Some of these results are doubtful; see the notes after them.", "values": {"host_band_gap_eV": 2.33, "stable_charges": [1, -1], "transition_levels": [{"charges": "+1/-1", "above_valence_band_eV": 2.0, "below_conduction_band_eV": 0.33}]}, "structure": {"cell": {"a": 5.979}, "sites": [["Mg", "3c", 0, 0.5, 0.5], ["Hg", "1a", 0, 0, 0], ["Se", "4e", 0.2575, 0.2575, 0.2575]], "relaxed_in": "r²SCAN+rVV10", "starting_structure": "a calculated one, made by putting other elements into a structure from the Materials Project or the Crystallography Open Database and relaxing it with the learned potential PET-OMat"}, "ground_state": {"method": "r²SCAN+rVV10", "program": "our DFT code", "energy_above_hull_meV_per_atom": 31, "magnetic_order": "none"}, "notes_on_the_results": {"notes": ["VASP then ran HSE06 on four of the defect's structures and on the perfect cell, with the atoms held. Those are the states that were stable in r²SCAN or might become so, and the hybrid hasn't tested any other charge. The valence-band top is the perfect cell's highest level, moved by r²SCAN's step from its k-point to the true top, and the gap of 2.3 eV is HSE06's by our DFT code. These values leave out spin–orbit coupling, which narrows the ground state's gap by 0.12 eV.", "As the Fermi level rises through the gap, the defect's charge goes from +1 to −1. (+1/−1) lies 2.00 eV above the valence-band top and 0.33 eV below the conduction-band bottom. It takes more than one electron at once (negative U), and there the charge 0 lies 0.31 eV higher by a hydrogen-like estimate.", "Counting from the valence-band top, the study from r²SCAN+rVV10's energies, in the same gap, has (+1/−1) at 1.87 eV.", "At a charge of +1, it has 1 Se at 1.49 Å, and one Hg atom has moved 0.8 Å away from it. At a charge of −1, it has 3 Mg at 2.00 Å.", "Another form of this crystal is 1 meV per atom lower, so this one may be unstable to a distortion that this supercell can't hold."]}, "run_times": {"this_property": ["Our DFT code, r²SCAN single point, 2 runs (8 atoms): 7 s (54 k-points) and 8 s (256 k-points) on 4 vCPUs.", "Our DFT code, r²SCAN single point with band energies, 2 runs (8 atoms, 54 k-points): 6 s (bands at 2 k-points) and 9 s (bands at 19 k-points) on 4 vCPUs.", "Our DFT code, HSE06 single point (8 atoms, 54 k-points): 16 s on 16 vCPUs (AMD EPYC).", "Our DFT code, r²SCAN single point with band energies (8 atoms, 5×5×5 k-mesh, bands at 4 k-points): 8 s on 4 vCPUs (Intel Xeon 6975P-C).", "Our DFT code, r²SCAN DFPT Γ-point phonons, permittivity and Born charges with their ground state (8 atoms, 5×5×5 k-mesh, further k-points of its own for the field's response): 93 s on 4 vCPUs (Intel Xeon 6975P-C).", "pydefect, finite-size charge corrections, 18 runs: 3 to 4 s each on 4 vCPUs (AMD EPYC), summing to 55 s.", "Its runs, timed or not, include those on the perfect crystal, and the semilocal search for the defect's structures."]}}